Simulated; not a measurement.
{"formula": "TaTe2Br6", "space_group": "P-1", "property": "band gap under pressure", "method": {"name": "r²SCAN+rVV10, from cells of slightly less and more volume with the shape and atoms relaxed, at 0 K", "program": "dft", "known_error": "In our tests of r²SCAN on nine mostly stiff crystals without moments, the gap's dE/d ln V was on average 1.0 eV from the measured one and its dE/dP 7 meV per GPa, though a soft crystal's error per GPa can be many times that."}, "notes": ["Its molecules, chains or layers are only weakly bound to one another, so the modulus, and any slope per GPa, is rough.", "The slopes leave out spin–orbit coupling, which can change them."], "caution": "The crystal's structure or ground state is in some doubt; see the notes after the results.", "structure": {"cell": {"a": 6.737, "b": 7.038, "c": 12.539, "alpha": 85.46, "beta": 82.26, "gamma": 85.58}, "sites": [["Ta", "2i", 0.2065, 0.1753, 0.1816], ["Te", "2i", 0.2543, 0.6547, 0.53], ["Te", "2i", 0.4308, 0.3457, 0.6297], ["Br", "2i", 0.0369, 0.4925, 0.2558], ["Br", "2i", 0.0925, 0.2531, 0.0061], ["Br", "2i", 0.1155, 0.9776, 0.7466], ["Br", "2i", 0.3032, 0.0936, 0.3781], ["Br", "2i", 0.3789, 0.8698, 0.1302], ["Br", "2i", 0.4856, 0.6483, 0.8634]], "relaxed_in": "r²SCAN+rVV10", "starting_structure": "a measured one from the Crystallography Open Database"}, "values": {"gap_slope_with_pressure_meV_per_GPa": -130, "gap_slope_with_log_volume_eV": 1.7, "least_direct_gap_slope_with_log_volume_eV": 1.82, "hydrostatic_bulk_modulus_GPa": 13.1}, "ground_state": {"method": "r²SCAN+rVV10", "program": "dft", "energy_above_hull_meV_per_atom": 11, "band_gap_eV": 0.97, "band_gap_with_spin_orbit_eV": 1.01, "magnetic_order": "none"}, "notes_on_the_results": {"notes": ["With 2% less and more volume (steps of 0.02 in ln V), and the shape and atoms relaxed, the pressure changes by +0.29 and −0.24 GPa, which is a bulk modulus of 13.1 GPa. Each 1% of volume changes a by 0.44%, b by 0.28% and c by 0.31%, and the angles too.", "The r²SCAN+rVV10 gap changes by −35 meV when squeezed and by +33 meV when stretched, so dE/d ln V is 1.70 eV and dE/dP is −130.1 meV per GPa.", "The least direct gap changes by −39 meV when squeezed and by +34 meV when stretched, so its dE/d ln V is 1.82 eV and its dE/dP is −139.1 meV per GPa.", "The remaining notes are on the crystal's structure and ground state.", "In our tests on crystals of molecules, so narrow a gap in r²SCAN+rVV10 was typically 25 to 40% narrower than HSE06's."]}, "run_times": {"this_property": ["r²SCAN+rVV10 relaxation in a fixed cell, 11 runs (18 atoms, 72 k-points): from 39 s (3 steps) to 1.8 min (7 steps) on 16 vCPUs (Intel Xeon), summing to 12 min.", "r²SCAN+rVV10 single point with band energies, 3 runs (18 atoms): from 21 s (40 k-points, bands at 50 k-points) to 32 s (50 k-points, bands at 61 k-points) on 16 vCPUs (Intel Xeon), summing to 75 s.", "Together these used 3.6 vCPU-hours."]}}